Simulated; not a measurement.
{"material": "amorphous Sb₄₇Ga₁₃Te₄₀", "family": "selector and phase-change alloys", "design": {"base": "Sb", "second": "Te", "second_percent": 40, "third": "Ga", "third_percent": 13, "fourth": null, "fourth_percent": 0}, "nominal_atomic_percent": {"Ga": 13.0, "Sb": 47.0, "Te": 40.0}, "method": "One cell of this glass, which learned potentials quenched from the melt and DFT then relaxed. One cell's values scatter about the glass's. The melts were cooled under a load, which was chosen to bring six trial glasses near their measured densities. So fast a quench leaves more disorder than a real glass has, and the composition may really crystallise or unmix. VASP then calculated the cells in r²SCAN+rVV10 at one k-point, without spin. A cell counts as relaxed if no force is over 0.15 eV/Å. A learned potential proposes how the ions follow a strain or a field, and directions in which it slides are pinned. That can leave one cell's modulus a fifth too high. The moduli are Voigt's averages, an upper bound. Neighbours are counted within 0.4 Å of the sum of their covalent radii but not across four-membered rings, and their means are over the atoms. The mean bond length averages each kind of bond's median. The formation energy is from the elements' crystals and molecules, whose runs had their own cutoff and k-meshes, with no correction. The electrons' responses are plain r²SCAN's. The spectrum is of independent electrons on a finer mesh, with the empty bands raised by HSE06's shift. Tauc's line is fitted where α is 100,000 to 400,000 per cm. The index is at 1550 nm, from that spectrum alone. The index leaves out the defects' absorption, below the Tauc gap or under 0.25 eV in r²SCAN. A nearly gapless cell's index can be a fifth from the others'.", "check_against_measurements": {"summary": "Against measurements on chalcogenide films and glasses, this method's mean error, and its root-mean-square error in a change, were: density 3% low and 4% (32 cases, and 1 with no value); Young's modulus 14% low and 20% (32 cases); index 7% high and 11% (18 cases); dielectric constant κ 4% high and 24% (8 cases, and 2 with no value); Tauc gap 22% low and 29% (27 cases). Over amorphous materials of all sorts, they were 1% high and 2% for 50 bond lengths, and 1% high and 13% for 53 coordination numbers. Between like materials the Tauc gap did no better than predicting no change. There were too few cases to judge dielectric constant κ. No formation energy or thermal conductivity was compared.", "properties": {"density": {"bar": "met", "least_change_taken_as_resolved": "10%"}, "Young's modulus": {"bar": "missed, with an error in a change of 20%, against a bar of 13% and 44% for predicting no change", "least_change_taken_as_resolved": "22%"}, "refractive index": {"bar": "missed, with an error in a change of 11%, against a bar of 3.5% and 22% for predicting no change", "least_change_taken_as_resolved": "13%"}, "mean bond length": {"bar": "missed, with an error in a change of 2.7% among films, against a bar of 2% and 22% for predicting no change", "least_change_taken_as_resolved": "4%"}, "mean coordination number": {"bar": "missed, with an error in a change of 13% (15% among films), against a bar of 10% and 69% for predicting no change", "least_change_taken_as_resolved": "17%"}}, "failed": {"Tauc gap, between like materials": "an error in a change of 29%, against a bar of 9% and 24% for predicting no change"}}, "atoms_in_the_cell": {"Ga": 13, "Sb": 47, "Te": 40}, "density_g_per_cm3": 5.818, "youngs_modulus_gpa": 25.833, "mean_coordination": 3.02, "mean_bond_length_angstrom": 2.823, "formation_energy_ev_per_atom": -0.042, "bulk_modulus_gpa": 18.404, "shear_modulus_gpa": 10.202, "failures": [], "structure_from_the_learned_potential": {"cubic_cell_side_angstrom": 14.787, "positions_angstrom": {"Ga": [[8.351, 12.483, 12.011], [8.927, 6.925, 14.362], [0.415, 4.426, 11.94], [6.689, 11.105, 3.453], [9.867, 9.014, 2.409], [5.979, 8.543, 1.368], [5.564, 9.619, 12.563], [5.953, 12.42, 8.876], [12.694, 7.311, 8.588], [2.391, 1.208, 10.76], [5.953, 0.473, 10.56], [13.902, 0.929, 11.431], [2.731, 10.396, 3.04]], "Sb": [[7.058, 2.276, 14.462], [9.755, 13.513, 2.3], [1.18, 14.702, 12.796], [10.294, 9.241, 5.896], [0.556, 12.579, 8.888], [11.007, 5.035, 10.977], [4.329, 13.764, 5.432], [14.713, 9.882, 1.083], [1.949, 12.431, 4.561], [14.319, 10.257, 5.484], [11.023, 8.319, 10.324], [13.113, 6.33, 1.828], [13.524, 13.541, 6.163], [4.049, 4.711, 4.525], [7.634, 6.149, 10.632], [2.438, 11.271, 0.524], [4.993, 6.168, 9.312], [10.261, 0.841, 9.783], [7.773, 0.143, 3.855], [3.295, 4.22, 14.741], [4.454, 13.123, 10.927], [5.1, 11.205, 6.673], [9.731, 5.19, 7.182], [2.929, 3.243, 6.712], [3.979, 2.47, 2.15], [1.895, 8.416, 11.837], [1.735, 10.37, 7.392], [13.028, 10.683, 9.955], [10.201, 0.61, 0.14], [7.309, 2.698, 2.558], [11.926, 2.182, 1.76], [11.926, 14.707, 3.852], [5.966, 4.906, 13.887], [9.197, 13.775, 7.763], [0.374, 7.253, 0.002], [12.206, 13.627, 13.726], [5.651, 3.545, 8.09], [1.158, 1.268, 5.351], [2.557, 6.382, 1.685], [1.138, 2.014, 2.545], [1.53, 12.047, 11.677], [1.427, 13.668, 1.951], [3.151, 7.204, 5.892], [12.548, 1.158, 7.449], [8.87, 7.682, 8.478], [12.482, 4.269, 14.574], [0.821, 8.61, 3.543]], "Te": [[11.57, 11.928, 7.372], [13.333, 6.272, 12.118], [13.67, 2.873, 5.492], [0.349, 3.145, 14.241], [4.964, 9.103, 3.718], [2.693, 5.696, 11.841], [10.327, 11.549, 13.438], [13.917, 10.797, 12.678], [12.238, 13.721, 10.601], [6.491, 0.199, 7.971], [8.281, 0.36, 11.839], [0.382, 2.773, 9.843], [7.136, 6.192, 1.447], [11.772, 2.365, 12.144], [9.504, 4.545, 13.584], [12.847, 7.763, 5.995], [2.781, 14.458, 8.551], [4.621, 2.676, 11.053], [5.993, 12.143, 13.234], [7.989, 8.558, 12.456], [11.34, 10.688, 3.707], [7.834, 11.415, 5.739], [0.778, 4.853, 3.337], [13.451, 13.111, 1.876], [7.876, 10.397, 1.217], [8.496, 3.546, 9.169], [4.196, 9.303, 10.369], [0.351, 8.454, 9.297], [1.647, 5.57, 7.666], [12.349, 4.69, 8.344], [5.493, 13.388, 2.813], [9.944, 3.755, 2.944], [11.172, 8.116, 0.316], [8.268, 11.347, 9.648], [10.052, 1.241, 6.035], [4.073, 8.49, 14.398], [5.7, 7.71, 7.078], [8.951, 7.372, 4.199], [6.683, 4.215, 5.471], [4.647, 0.793, 14.712]]}}, "structure_relaxed_by_dft": {"cubic_cell_side_angstrom": 14.961, "positions_angstrom": {"Ga": [[8.559, 12.702, 12.222], [8.99, 6.88, 14.459], [0.466, 4.314, 12.142], [6.73, 11.201, 3.415], [9.91, 9.012, 2.346], [5.949, 8.601, 1.367], [5.556, 9.701, 12.691], [6.194, 12.657, 8.997], [12.998, 7.633, 8.861], [2.549, 1.181, 10.706], [6.08, 0.491, 10.748], [14.208, 0.814, 11.538], [2.798, 10.575, 3.151]], "Sb": [[6.973, 2.176, 14.65], [9.79, 13.638, 2.475], [1.381, 14.792, 12.759], [10.386, 9.327, 5.894], [0.379, 12.75, 8.868], [11.055, 5.311, 11.102], [4.43, 14.079, 5.606], [14.895, 10.034, 0.961], [2.125, 12.539, 4.827], [14.37, 10.43, 5.467], [11.087, 8.316, 10.567], [13.395, 6.378, 1.886], [13.809, 13.942, 6.294], [4.218, 4.706, 4.587], [7.661, 6.28, 10.708], [2.456, 11.472, 0.622], [5.029, 6.207, 9.417], [10.429, 0.811, 9.875], [7.788, 0.153, 3.952], [3.285, 4.228, 0.059], [4.596, 13.255, 11.03], [5.363, 11.493, 6.733], [9.956, 5.26, 7.345], [3.183, 3.032, 6.718], [3.91, 2.353, 2.184], [1.733, 8.425, 11.772], [1.636, 10.671, 7.306], [12.862, 11.206, 9.698], [10.223, 0.639, 0.425], [7.234, 2.643, 2.582], [11.985, 2.213, 2.031], [11.984, 14.878, 3.964], [5.897, 4.853, 14.09], [9.285, 13.978, 7.889], [0.457, 7.345, 0.03], [12.288, 14.109, 14.069], [5.989, 3.682, 8.162], [1.17, 1.35, 5.406], [2.663, 6.461, 1.744], [1.039, 1.976, 2.551], [1.427, 12.133, 11.589], [1.302, 13.798, 2.237], [3.153, 7.102, 5.943], [12.702, 1.376, 7.557], [9.048, 7.78, 8.609], [12.71, 4.285, 14.854], [0.781, 8.861, 3.51]], "Te": [[11.74, 12.19, 7.169], [13.457, 6.087, 12.481], [13.938, 3.064, 5.635], [0.269, 2.944, 14.408], [5.009, 9.198, 3.764], [2.656, 5.738, 12.071], [10.455, 11.909, 13.837], [14.028, 11.004, 12.58], [12.331, 13.799, 10.81], [6.651, 0.292, 8.139], [8.472, 0.418, 11.988], [0.411, 2.726, 9.973], [7.138, 6.244, 1.362], [12.098, 1.946, 12.544], [9.556, 4.526, 13.557], [13.04, 7.981, 6.199], [2.92, 14.56, 8.576], [4.712, 2.714, 11.128], [6.142, 12.242, 13.309], [7.972, 8.581, 12.555], [11.457, 10.655, 3.611], [7.986, 11.618, 5.631], [0.788, 4.947, 3.306], [13.527, 13.226, 1.989], [7.889, 10.408, 1.164], [8.694, 3.576, 9.297], [4.132, 9.394, 10.518], [0.643, 8.273, 9.104], [1.826, 5.311, 7.706], [12.561, 4.966, 8.493], [5.552, 13.558, 2.911], [9.845, 3.772, 2.928], [11.198, 8.092, 0.258], [8.538, 11.645, 9.795], [10.259, 1.331, 6.088], [4.004, 8.804, 14.608], [5.636, 7.787, 7.184], [9.051, 7.446, 4.237], [6.863, 4.501, 5.543], [4.522, 0.754, 14.856]]}}, "run_times": ["melt and quench on a learned NEP in LAMMPS, and an anneal on PET-MAD-S 1.6, 6 runs (100 atoms): 928 to 1,341 s each on 4 vCPUs (AMD EPYC).", "r²SCAN+rVV10 relaxation in VASP, 5 runs (100 atoms): 1,229 to 1,760 s each on 16 vCPUs (AMD EPYC).", "r²SCAN response to a field in VASP, 3 runs (100 atoms): 1,644 to 3,877 s each on 16 vCPUs (AMD EPYC, Intel Xeon).", "r²SCAN+rVV10 force constants in VASP, 3 runs (100 atoms): 481 to 762 s each on 16 vCPUs (AMD EPYC, Intel Xeon).", "r²SCAN+rVV10 elastic constants in VASP, 5 runs (100 atoms): 1,018 to 2,047 s each on 16 vCPUs (AMD EPYC, Intel Xeon).", "HSE06 levels in VASP, 3 runs (100 atoms): 275 to 428 s each on 16 vCPUs (AMD EPYC).", "r²SCAN optical spectrum in VASP, 3 runs (100 atoms): 492 to 866 s each on 16 vCPUs (AMD EPYC)."]}